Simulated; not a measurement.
{"formula": "Li4RhHfO6", "space_group": "C2", "property": "relaxed structure and formation energy", "method": {"name": "r²SCAN", "program": "dft", "known_error": "On oxides and halides in our tests, it missed measured formation enthalpies by 0.07 eV per atom and volumes by 1% on average. Its competing phases and elements may have used any of our builds. Put on one zero, their energies agreed within 0.13 meV per atom in nine of ten, but about one magnetic run in fifty ended in another state."}, "notes": ["A learned potential took the relaxation's first steps, and DFT finished it. No distortion of lower symmetry was looked for, except any that an order of spins or orbitals brings, so the crystal may be unstable against one.", "The values with spin–orbit coupling rest on a further run, with no atom moved and the spins started along c. All the others leave it out.", "The hull is built from a list of measured and predicted phases of these elements, in the same method. Most of those were relaxed by a learned potential and then loosely by DFT, which in a few left the potential's cell as it was.", "In our tests the cohesive energies of 22 transition metals missed by 0.4 eV per atom on average, and a compound carries its elements' errors in proportion.", "A label such as Li1 counts that element's sites, in the structure's order.", "The formation energy is relative to bcc Li, fcc Rh, hcp Hf and O₂ molecules.", "Our list of phases has no other structure of this formula, so none was compared.", "The magnetic orders were compared without spin–orbit coupling, which is strong on Rh, and can change which is lowest.", "r²SCAN can choose the wrong magnetic order, or give one to a crystal that really has none."], "caution": "Some of these results are doubtful; see the notes after them.", "values": {"formation_energy_eV_per_atom": -2.267, "energy_above_hull_meV_per_atom": 29, "cohesive_energy_eV_per_atom": 5.2, "band_gap_eV": 0.26, "gap_is_direct": false, "least_direct_gap_eV": 0.32, "density_g_per_cm3": 5.94, "volume_Å3_per_atom": 9.43, "magnetic_order": "ferromagnetic", "kind_of_order_is_decided_in_this_method": false, "net_moment_μB_per_formula_unit": 1.0, "formation_energy_with_spin_orbit_eV_per_atom": -2.268, "band_gap_with_spin_orbit_eV": 0.26, "dimensions_of_bonding": 3, "is_polar": true, "nearest_neighbours_Å": {"Rh–O": 2.0, "Li–O": 2.03, "Hf–O": 2.07}, "neighbours": {"Li1, Li2 and Li4": "6 O at 2.06 to 2.21 Å [LiO₆ octahedron, angles 84 to 100°]", "Li3": "6 O (2 at 2.03, 2 at 2.07 and 2 at 2.37 Å) [LiO₆ octahedron, uneven bonds, angles 83 to 98°]", "Rh": "6 O (2 at 2.00, 2 at 2.02 and 2 at 2.04 Å) [RhO₆ octahedron]", "Hf": "6 O (2 at 2.07, 2 at 2.08 and 2 at 2.10 Å) [HfO₆ octahedron, angles 84 to 92°]", "O1, O2 and O3": "1 Rh at 2.00 to 2.04 Å, 4 Li at 2.03 to 2.37 Å and 1 Hf at 2.07 to 2.10 Å"}, "shortest_distances_of_other_pairs_Å": {"Li–Li": 2.81, "Li–Rh": 2.89, "Rh–Hf": 2.96, "Li–Hf": 2.97}, "lowest_mixture_of_other_formulas": [{"formula": "Li2HfO3", "space_group": "C2/c", "share_of_atoms": 0.5, "formation_energy_eV_per_atom": -3.007, "structure_is_from": "the Materials Project"}, {"formula": "Li2RhO3", "space_group": "C2/m", "share_of_atoms": 0.5, "formation_energy_eV_per_atom": -1.586, "structure_is_from": "the Materials Project"}], "energy_above_that_mixture_meV_per_atom": 29}, "structure": {"cell": {"a": 5.163, "b": 8.975, "c": 5.158, "beta": 108.72}, "sites": [["Li", "2a", 0, 0, 0], ["Li", "2a", 0, 0.3132, 0], ["Li", "2a", 0, 0.6839, 0], ["Li", "2b", 0, 0.1611, 0.5], ["Rh", "2b", 0, 0.8281, 0.5], ["Hf", "2b", 0, 0.4981, 0.5], ["O", "4c", 0.2338, 0.6658, 0.7428], ["O", "4c", 0.2429, 0.8326, 0.2668], ["O", "4c", 0.2423, 0.9863, 0.7355]], "relaxed_in": "r²SCAN", "before_relaxation": {"source": "a calculated one from the Open Quantum Materials Database", "space_group": "C2", "cell": {"a": 5.152, "b": 8.929, "c": 5.169, "beta": 109.24}, "sites": [["Li", "2a", 0, 0, 0], ["Li", "2a", 0, 0.3152, 0], ["Li", "2a", 0, 0.6781, 0], ["Li", "2b", 0, 0.1624, 0.5], ["Rh", "2b", 0, 0.83, 0.5], ["Hf", "2b", 0, 0.4967, 0.5], ["O", "4c", 0.2376, 0.6656, 0.742], ["O", "4c", 0.2448, 0.8327, 0.2615], ["O", "4c", 0.2462, 0.9892, 0.7406]]}}, "notes_on_the_results": {"notes": ["Through their 6 O, Li1 to Li3 each share edges with 8 Li, 2 Rh and 2 Hf, and corners with 2 Li (Li–O–Li 174 to 177°), 2 Rh and 2 Hf. Through its 6 O, Li4 shares edges with 6 Li, 3 Rh and 3 Hf, and corners with 6 Li (Li–O–Li 174 to 177°). Through its 6 O, Rh shares edges with 9 Li and 3 Hf, and corners with 6 Li. Through its 6 O, Hf shares edges with 9 Li and 3 Rh, and corners with 6 Li.", "The magnetic order is undecided, since an order that lay near or below parallel spins in rougher runs has no final run on this structure.", "A distortion to a lower symmetry strains the crystal by up to 0.3% and shifts atoms by up to 0.04 Å, which is averaged out in the structure that is given. Before that averaging, Rh has 6 O at 1.99 to 2.08 Å.", "The band gap is indirect, from the zone-boundary point k = (0.5, 0.5, 0) to a point near k = (0.23, 0.77, 0.27). Both edges of the gap belong to the minority spin. The least direct gap within one spin lies at a point near k = (0.47, 0.41, −0.1). Here k is in the reciprocal axes of the conventional cell.", "Without a U, the gap in r²SCAN of a compound with moments on an open d shell can be several times too narrow."]}, "run_times": {"relaxation_and_ground_state": ["The learned potential PET-MAD, first guess at the structure, which DFT may not use (12 atoms): 9 s on 4 vCPUs (AMD EPYC).", "r²SCAN single point, 5 runs (12 atoms): from 14 s (192 k-points, light settings) to 44 s (192 k-points, spin-polarised, light settings) on 4 vCPUs (Intel Xeon), summing to 2.5 min.", "r²SCAN single point, 14 runs (spin-polarised): from 9 s (24 atoms, 96 k-points, light settings) to 81 s (24 atoms, 180 k-points) on 16 vCPUs, summing to 7.4 min.", "r²SCAN relaxation, 3 runs (spin-polarised): from 53 s (24 atoms, 96 k-points, 7 steps) to 71 s (12 atoms, 7×7×7 k-mesh, 10 steps) on 16 vCPUs (Intel Xeon), summing to 3.2 min.", "r²SCAN single point with band energies, 4 runs (12 atoms, spin-polarised): from 17 s (120 k-points, bands at 20 k-points) to 64 s (7×7×7 k-mesh, bands at 646 k-points) on 16 vCPUs (Intel Xeon), summing to 2.5 min.", "r²SCAN+SOC single point with band energies (12 atoms, 120 k-points, bands at 20 k-points): 44 s on 16 vCPUs (Intel Xeon).", "Together these used 3.9 vCPU-hours."]}}